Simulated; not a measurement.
{"formula": "CdIn2Se4", "space_group": "I-42m", "property": "Seebeck coefficient against doping and temperature", "of": {"carriers": "electrons"}, "method": {"name": "Boltzmann equation at a constant relaxation time, on r²SCAN's bands with spin–orbit coupling and without rVV10", "program": "The DFT code and BoltzTraP2 26.3.1", "known_error": "In our only tests with gaps over 1 eV in r²SCAN, on three oxides and TiCoSb, whose gaps reach 2.2 eV, it fell short of all 14 measured coefficients, typically by a third."}, "notes": ["BoltzTraP2 interpolated the bands from 107 k-points that symmetry leaves distinct, and misses further points near the edges by about 2 meV.", "Each mass is that of one parabolic band with as many electrons and the same conductivity or Seebeck coefficient.", "The values without an axis are for grains of all orientations side by side.", "While one sign of carrier conducts, the coefficient depends on how the relaxation time changes with energy, and not on its length. The second set of values has scattering in proportion to the density of states, which in doped crystals missed measurements by more, nearly always falling short, and sometimes had the wrong sign.", "The highest power factor is sought among the dopings of 10¹⁷ to 10²¹ per cm³ that give the coefficient the carriers' own sign, and leave the Fermi level within 0.5 eV of the gap.", "Doping only moves the Fermi level in the static crystal's bands, which is crude at 10²¹ per cm³. Phonon drag and polarons are left out, and whether the crystal can be so doped or so heated isn't calculated.", "The remaining notes are on the crystal's structure and ground state.", "The gap in r²SCAN+rVV10 is typically 20 to 30% too narrow, by our tests."], "caution": "Some of these results are doubtful; see the notes after them.", "values": {"net_doping_per_cm3": [1e+18, 1e+19, 1e+20, 1e+21], "seebeck_coefficient_microvolt_per_K": {"300 K": [-243, -88, -25, null], "600 K": [-334, -156, -51, null], "900 K": [-393, -206, -79, null]}, "seebeck_coefficient_with_scattering_by_density_of_states_microvolt_per_K": {"300 K": [-192, -51, -5, null], "600 K": [-276, -102, -11, null], "900 K": [-328, -144, -20, null]}, "seebeck_coefficient_by_axis_microvolt_per_K": {"a": {"300 K": [-243, -88, -25, null], "600 K": [-334, -156, -51, null], "900 K": [-392, -206, -78, null]}, "c": {"300 K": [-243, -88, -25, null], "600 K": [-335, -156, -51, null], "900 K": [-393, -207, -79, null]}}, "conductivity_over_relaxation_time_1e18_per_ohm_m_s": {"300 K": [0.19, 1.7, 12, null], "600 K": [0.17, 1.6, 11, null], "900 K": [0.16, 1.5, 11, null]}, "conductivity_over_relaxation_time_by_axis_1e18_per_ohm_m_s": {"a": {"300 K": [0.2, 1.8, 12, null], "600 K": [0.18, 1.7, 12, null], "900 K": [0.16, 1.5, 11, null]}, "c": {"300 K": [0.18, 1.6, 11, null], "600 K": [0.16, 1.5, 11, null], "900 K": [0.15, 1.4, 10, null]}}, "undoped_seebeck_coefficient_microvolt_per_K": {"600 K": -679, "900 K": -449}, "undoped_seebeck_coefficient_with_scattering_by_density_of_states_microvolt_per_K": {"600 K": -954, "900 K": -636}, "undoped_seebeck_coefficient_by_axis_microvolt_per_K": {"a": {"600 K": -661, "900 K": -435}, "c": {"600 K": -723, "900 K": -482}}, "undoped_conductivity_over_relaxation_time_1e18_per_ohm_m_s": {"600 K": 5.5e-05, "900 K": 0.0045}, "undoped_conductivity_over_relaxation_time_by_axis_1e18_per_ohm_m_s": {"a": {"600 K": 5.7e-05, "900 K": 0.0047}, "c": {"600 K": 4.9e-05, "900 K": 0.004}}, "undoped_carriers_of_each_sign_per_cm3": {"600 K": 270000000000000.0, "900 K": 2.4e+16}, "fermi_level_above_the_conduction_band_bottom_eV": {"300 K": [0.0, 0.11, 0.42, null], "600 K": [-0.07, 0.09, 0.41, null], "900 K": [-0.16, 0.05, 0.4, null]}, "conductivity_mass_in_electron_masses": {"300 K": [0.15, 0.16, 0.24, null], "600 K": [0.16, 0.17, 0.25, null], "900 K": [0.18, 0.19, 0.25, null]}, "seebeck_mass_in_electron_masses": {"300 K": [0.14, 0.14, 0.18, null], "600 K": [0.14, 0.15, 0.18, null], "900 K": [0.15, 0.16, 0.2, null]}, "highest_power_factor_over_relaxation_time_1e10_W_per_m_K2_s": {"300 K": 1.4, "600 K": 4.0, "900 K": 7.2}, "doping_at_that_power_factor_per_cm3": {"300 K": 4e+18, "600 K": 1e+19, "900 K": 3e+19}, "seebeck_coefficient_at_that_power_factor_microvolt_per_K": {"300 K": -136, "600 K": -136, "900 K": -130}, "gap_of_these_bands_eV": 1.13}, "structure": {"cell": {"a": 5.789, "c": 11.852}, "sites": [["Cd", "2a", 0, 0, 0], ["In", "4d", 0, 0.5, 0.25], ["Se", "8i", 0.2226, 0.2226, 0.3845]], "relaxed_in": "r²SCAN+rVV10", "starting_structure": "a calculated one from the Materials Project"}, "ground_state": {"method": "r²SCAN+rVV10", "program": "dft", "energy_above_hull_meV_per_atom": 0, "magnetic_order": "none"}, "notes_on_the_results": {"notes": ["The bands have a gap of 1.13 eV, against a gap of 1.24 eV without spin–orbit coupling.", "Within 0.3 eV of their bottom, the conduction bands have minima at Γ (one valley).", "The undoped values hang on the gap, and the coefficient above all on the assumption that electrons and holes have the same relaxation time. At 600 and 900 K they hold only for a perfect crystal, since a real one's defects can outnumber so few carriers. At 600 K the coefficient can be tens of μV/K off, since the sums count no state over 18 kT from the Fermi level. At 300 K the gap is too wide for the sums to give them.", "A null Seebeck coefficient at one doping is where the Fermi level would lie over 0.5 eV beyond the gap, which wasn't calculated."]}, "run_times": {"this_property": ["r²SCAN single point, 2 runs (7 atoms): 8 s (75 k-points) and 11 s (200 k-points) on 4 vCPUs (AMD EPYC).", "r²SCAN single point with band energies, 2 runs (7 atoms, 75 k-points): 7 s (bands at 3 k-points) and 13 s (bands at 49 k-points) on 4 vCPUs (AMD EPYC).", "r²SCAN+SOC single point with band energies, 3 runs (7 atoms, 75 k-points): from 12 s (bands at 27 k-points) to 20 s (bands at 34 k-points) on 16 vCPUs, summing to 47 s.", "r²SCAN+SOC single point with band energies (7 atoms, 75 k-points, bands at 12 k-points): 15 s on 4 vCPUs (AMD EPYC).", "BoltzTraP2, band interpolation and Boltzmann transport (7 atoms, 8 bands, 107 irreducible k-points): 7 s on 4 vCPUs (AMD EPYC).", "BoltzTraP2, band interpolation and search for valleys (7 atoms, 8 bands, 107 irreducible k-points): 7 s on 4 vCPUs (AMD EPYC).", "Together these used 17 vCPU-minutes."]}}